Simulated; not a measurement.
{"formula": "GaUI4", "space_group": "C2/m", "property": "refractive index and optical absorption", "method": {"name": "r²SCAN+rVV10 by independent particles, moved to HSE06's gap, without excitons, local fields, phonons or spin–orbit coupling", "program": "dft", "known_error": "We have no test on magnets, and in our tests on 54 other crystals with direct gaps over 1.2 eV, it missed the refractive index measured below the gap by 3% on average."}, "notes": ["Spin–orbit coupling, which is left out, splits a partly filled f shell, and may change the gap and this spectrum markedly.", "The onsets share the error of HSE06's gap. We have no test on such magnets, and in our tests on four magnetic dioxides of actinides HSE06 missed the measured gap by 0.3 eV on average.", "Coordinates of k are in the reciprocal axes of the conventional cell.", "The remaining notes are on the crystal's structure and ground state.", "A partly filled 5f shell has several states in r²SCAN, and a calculation can end in one that is up to 0.1 eV per atom above the lowest, with another gap and another ranking of the magnetic orders.", "The ground state's moments on uranium are the spins alone, without the orbital moments that spin–orbit coupling brings. The real moments on uranium, and their order, may be quite different, or they may vanish.", "r²SCAN puts the filled 5f levels of uranium too high and the empty ones too low, so the real gap may be much wider than r²SCAN's, as it was by 1.5 to 2 eV in our tests of three dioxides.", "With spin–orbit coupling a gap in r²SCAN+rVV10 is usually too narrow, so it needn't be nearer the real one than the gap without.", "r²SCAN+rVV10 can choose the wrong magnetic order, or give one to a crystal that really has none."], "caution": "The crystal's structure or ground state is in some doubt; see the notes after the results.", "values": {"refractive_index_at_long_wavelengths": 2.2, "electronic_permittivity": 4.84, "refractive_index_at_589_nm": 2.22, "refractive_index_at_589_nm_by_polarisation": {"along b": 2.17, "nearly perpendicular to the bc plane": 2.18, "at 3° from c": 2.37}, "birefringence_at_long_wavelengths": 0.133, "birefringence_at_589_nm": 0.203, "abbe_number": null, "onset_of_direct_absorption_at_1_per_μm_eV": 1.8, "onset_above_band_gap_eV": 0.08, "onset_of_direct_absorption_at_10_per_μm_eV": 4.13, "direct_absorption_at_589_nm_per_μm": 5.6, "efficiency_of_an_ideal_solar_cell_0.5_μm_thick_by_direct_absorption_percent": 22.9}, "structure": {"cell": {"a": 14.055, "b": 4.531, "c": 8.092, "beta": 101.33}, "sites": [["Ga", "2a", 0, 0, 0], ["U", "2d", 0, 0.5, 0.5], ["I", "4i", 0.1291, 0, 0.3815], ["I", "4i", 0.3723, 0, 0.1433]], "relaxed_in": "r²SCAN+rVV10", "starting_structure": "a calculated one from the Alexandria database"}, "ground_state": {"method": "r²SCAN+rVV10", "program": "dft", "energy_above_hull_meV_per_atom": 82, "magnetic_order": "ferromagnetic", "kind_of_order_is_decided_in_this_method": false}, "notes_on_the_results": {"notes": ["Every transition is moved up by 1.05 eV, which makes the least direct gap 1.80 eV, as in HSE06. The band gap in HSE06 is 1.72 eV, and without phonons nothing is absorbed between the two.", "The transition across r²SCAN+rVV10's least direct gap, at the zone-boundary point k = (1, 0, 0), is weak: its Kane energy 2|p|²/m is 0.24 eV, as a mean over polarisations. No transition at that point up to 3.0 eV higher has a mean Kane energy of 1 eV.", "Some polarisation reaches 1 per μm at 1.80 eV, and at 2.61 eV all of them do, a spread of 0.81 eV. The first polarisation lies along b and the last at 7° from a, 90° apart. In between, the strongest absorption falls back to 1.1 per μm, at 2.57 eV.", "Up to 9 eV, the mean ε₂, smoothed by 0.1 eV, has 5 peaks, of which the lowest in energy and the most prominent are 1.0 at 2.0 eV, 0.78 at 3.1 eV, 7.9 at 6.7 eV and 5.5 at 8.3 eV.", "Light of 589 nm lies above the direct gap, so the index there is the real part of a complex one, which we haven't tested and which can change fast with the wavelength. The mean index doesn't rise from 656 nm to 486, where it is 2.37 and 2.32, so it has no Abbe number.", "Sunlight (AM1.5G) offers 21.8 mA/cm² above the band gap of 1.72 eV, of which a film 500 nm thick on a mirror, with no reflection at its front, absorbs 17.5 by direct transitions. With only the radiative loss of a perfect absorber with that gap, a film's efficiency would be 22.9%. That is as uncertain as the absorption near the edge.", "The shift exceeds the gap that it corrects, so the strength of the absorption near the edge is uncertain. Where that absorption is strong, the index is uncertain too, even at long wavelengths. In a magnet one shift for all transitions is crude, and those within an ion's own shell, which colour many such crystals, are missing. Local fields would lower the index and the absorption most for light polarised perpendicular to its layers. In our tests on four layered semiconductors, that index less the one within the layers was 0.2 to 0.6 too high, so a large birefringence may be half the real one, and a small one many times too small or of the wrong sign. With uranium, spin–orbit coupling could lower the edge by anything from almost nothing to about 1.2 eV, and no value from this spectrum is corrected for that. If p, d or f levels of uranium and I form a band edge, spin–orbit coupling mixes them, which can brighten a weak or forbidden transition, though not one that parity forbids, and can shrink the spread between polarisations. r²SCAN+rVV10 misplaces the f levels of uranium, so the transitions from or to them are unreliable.", "The remaining notes are on the crystal's structure and ground state.", "The magnetic order is undecided, since the lowest states are too close to rank with confidence."]}, "run_times": {"this_property": ["HSE06 single point with band energies, with its SCF unconverged, 2 runs (6 atoms, 36 k-points, bands at 4 k-points, spin-polarised): 36 to 70 s each on 16 vCPUs (Intel Xeon).", "PBEsol+U single point, 2 runs (6 atoms, 12 k-points, spin-polarised): 8 s to 2.4 min each on 4 vCPUs (Intel Xeon).", "PBEsol+U search for the lowest filling of the orbitals (6 atoms, 12 k-points, spin-polarised, light settings): 74 s on 4 vCPUs (Intel Xeon).", "HSE06 single point with band energies (6 atoms, 36 k-points, bands at 4 k-points, spin-polarised): 3.9 min on 16 vCPUs (Intel Xeon).", "r²SCAN+rVV10 single point with independent-particle optics, 2 runs (6 atoms, 160 k-points, spin-polarised): 6.0 min (1 k-point for the optics, 24 empty bands) and 6.9 min (55 empty bands, k·p interpolation between the k-points) on 16 vCPUs (Intel Xeon).", "Together these used 5.2 vCPU-hours."]}}